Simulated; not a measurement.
{"formula": "Sc3BBi", "space_group": "Cmmm", "property": "relaxed structure and formation energy", "method": {"name": "r²SCAN", "program": "dft", "known_error": "On compounds other than oxides and halides in our tests, it missed measured formation enthalpies by 0.06 eV per atom and volumes by 1.6% on average. Its competing phases and elements may have used any of our builds. Put on one zero, their energies agreed within 0.13 meV per atom in nine of ten, but about one magnetic run in fifty ended in another state."}, "notes": ["A learned potential took the relaxation's first steps, and DFT finished it. No distortion of lower symmetry was looked for, except any that an order of spins or orbitals brings, so the crystal may be unstable against one.", "The values with spin–orbit coupling rest on a further run, with no atom moved and the spins started along c. All the others leave it out. In our tests on four compounds of Pb, formation energies lay 0.12 eV per atom below measured enthalpies on average without the coupling, and 0.03 below with it.", "The hull is built from a list of measured and predicted phases of these elements, in the same method. Most of those were relaxed by a learned potential and then loosely by DFT, which in a few left the potential's cell as it was.", "In our tests the cohesive energies of 22 transition metals missed by 0.4 eV per atom on average, and a compound carries its elements' errors in proportion.", "Without spin–orbit coupling, which lowers free atoms of Tl, Pb, Bi and Po, the cohesive energy is too high.", "The states at the Fermi level are averaged over about 0.1 eV.", "A label such as Sc1 counts that element's sites, in the structure's order.", "Our list of phases has no other structure of this formula, so none was compared."], "caution": "Some of these results are doubtful; see the notes after them.", "structure": {"cell": {"a": 6.533, "b": 13.815, "c": 4.641}, "sites": [["Sc", "4e", 0.25, 0.25, 0], ["Sc", "4g", 0.2416, 0, 0], ["Sc", "4j", 0, 0.1296, 0.5], ["B", "4i", 0, 0.1268, 0], ["Bi", "4j", 0, 0.3631, 0.5]], "relaxed_in": "r²SCAN", "before_relaxation": {"source": "a calculated one from the Alexandria database", "space_group": "Cmmm", "cell": {"a": 6.548, "b": 13.882, "c": 4.652}, "sites": [["Sc", "4e", 0.25, 0.25, 0], ["Sc", "4g", 0.2396, 0, 0], ["Sc", "4j", 0, 0.1294, 0.5], ["B", "4i", 0, 0.1276, 0], ["Bi", "4j", 0, 0.364, 0.5]]}}, "values": {"formation_energy_eV_per_atom": -0.589, "energy_above_hull_meV_per_atom": 78, "cohesive_energy_eV_per_atom": 4.7, "band_gap_eV": 0.0, "states_at_fermi_level_per_eV_per_atom": 0.47, "unenhanced_sommerfeld_coefficient_mJ_per_K2_per_mol_of_atoms": 1.1, "density_g_per_cm3": 5.62, "volume_Å3_per_atom": 20.94, "magnetic_order": "ferromagnetic", "kind_of_order_is_decided_in_this_method": false, "net_moment_μB_per_formula_unit": 0.58, "formation_energy_with_spin_orbit_eV_per_atom": -0.568, "band_gap_with_spin_orbit_eV": 0.0, "states_at_fermi_level_with_spin_orbit_per_eV_per_atom": 0.47, "dimensions_of_bonding": 3, "is_polar": false, "nearest_neighbours_Å": {"Sc–B": 2.32, "Sc–Bi": 3.23}, "neighbours": {"Sc1": "2 B at 2.36 Å (180° apart), 4 Bi at 3.24 Å and 8 Sc (2 at 3.27, 4 at 3.29 and 2 at 3.45 Å)", "Sc2": "2 B at 2.36 Å (96° apart), 8 Sc at 3.16 to 3.45 Å and 4 Bi at 3.44 Å", "Sc3": "2 B at 2.32 Å (178° apart), 3 Bi (1 at 3.23 and 2 at 3.27 Å) and 9 Sc (4 at 3.29, 4 at 3.33 and 1 at 3.58 Å)", "B": "6 Sc (2 at 2.32 and 4 at 2.36 Å) [BSc₆ octahedron, angles 84 to 94°]", "Bi": "11 Sc at 3.23 to 3.44 Å"}, "shortest_distances_of_other_pairs_Å": {"Bi–Bi": 3.78}, "lowest_mixture_of_other_formulas": [{"formula": "Sc2Bi", "space_group": "P4/nmm", "share_of_atoms": 0.6, "formation_energy_eV_per_atom": -0.66, "structure_is_by_analogy": true}, {"formula": "ScB2", "space_group": "P6/mmm", "share_of_atoms": 0.3, "formation_energy_eV_per_atom": -0.903, "structure_is_from": "the Materials Project"}, {"formula": "Sc", "share_of_atoms": 0.1}], "energy_above_that_mixture_meV_per_atom": 78}, "notes_on_the_results": {"notes": ["The formation energy is relative to hcp Sc (ferromagnetic in r²SCAN, unlike the real metal; the moments lower that metal by about 40 meV per Sc atom), α-rhombohedral B and rhombohedral Bi.", "The magnetic order is undecided, since a rougher run with opposed spins, which are slight within the atomic spheres, ended near or below parallel spins and wasn't followed up. DFT often gives a metal weak moments that the real one lacks, so this one's may not be real."]}, "run_times": {"relaxation_and_ground_state": ["The learned potential PET-MAD, first guess at the structure, which DFT may not use (10 atoms): 13 s on 4 vCPUs (Intel Xeon).", "r²SCAN single point, 7 runs (10 atoms): from 6 s (160 k-points, light settings) to 42 s (160 k-points, spin-polarised, light settings) on 4 vCPUs, summing to 2.1 min.", "r²SCAN single point, 5 runs (spin-polarised): from 21 s (20 atoms, 80 k-points, light settings) to 46 s (20 atoms, 96 k-points, light settings) on 16 vCPUs, summing to 2.5 min.", "r²SCAN relaxation, 2 runs (10 atoms, 200 k-points, 5 steps): 8 s and 13 s (spin-polarised) on 16 vCPUs.", "r²SCAN single point with band energies (10 atoms, 432 k-points, bands at 177 k-points, spin-polarised): 42 s on 16 vCPUs (Intel Xeon).", "r²SCAN single point with density of states (10 atoms, 175 k-points, 1,400-point k-mesh for the density of states, spin-polarised): 13 s on 16 vCPUs (AMD EPYC).", "r²SCAN+SOC single point with density of states (10 atoms, 175 k-points, 1,400-point k-mesh for the density of states): 2.3 min on 16 vCPUs (Intel Xeon).", "Together these used 1.8 vCPU-hours."]}}